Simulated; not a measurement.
{"formula": "V6CoAs", "space_group": "Pm-3", "property": "magnetic ordering temperature, exchange couplings and magnons", "method": {"name": "r²SCAN linear response, with a classical Monte Carlo", "program": "The DFT code and UppASD 6.0.2"}, "notes": ["The spins are turned slightly, with all the electrons free to relax, and the energy is mapped on E = −Σ J e·e over pairs of unit vectors, so a positive J favours parallel spins.", "The model leaves out anisotropy, which can hold a collinear order against a small gain.", "The Curie–Weiss temperature is much rougher than an ordering temperature, and can have the wrong sign where couplings compete.", "A coupling's neighbours are the number of such pairs that an atom of its first site has, on average.", "The remaining notes are on the crystal's structure and ground state.", "r²SCAN puts the magnetic metals Cr, Fe and Co too low in energy beside many of their compounds, so one that has been made can seem unstable, most of all where that element is among its competing phases.", "r²SCAN can give a metal moments that are too large, or that the real one lacks, and can choose the wrong order."], "caution": "Some of these results are doubtful; see the notes after them.", "values": {"curie_temperature_K": null, "mean_field_temperature_K": null, "curie_weiss_temperature_K": -20, "model_keeps_the_order": false, "magnon_bandwidth_meV": null, "mean_spins_with_what_they_induce_μB": {"Co": 2.26}, "chief_couplings": [{"pair": "Co–Co", "distance_Å": 4.68, "neighbours": 6, "J_meV": 1.63}, {"pair": "Co–Co", "distance_Å": 6.61, "neighbours": 12, "J_meV": -0.43}, {"pair": "Co–Co", "distance_Å": 8.1, "neighbours": 8, "J_meV": 0.33}, {"pair": "Co–Co", "distance_Å": 9.35, "neighbours": 6, "J_meV": -0.27}, {"pair": "Co–Co", "distance_Å": 10.46, "neighbours": 12, "J_meV": -0.28}, {"pair": "Co–Co", "distance_Å": 10.46, "neighbours": 12, "J_meV": 0.04}, {"pair": "Co–Co", "distance_Å": 14.03, "neighbours": 24, "J_meV": -0.15}, {"pair": "Co–Co", "distance_Å": 14.03, "neighbours": 6, "J_meV": -0.08}]}, "structure": {"cell": {"a": 4.677}, "sites": [["V", "6f", 0.2443, 0, 0.5], ["Co", "1a", 0, 0, 0], ["As", "1b", 0.5, 0.5, 0.5]], "relaxed_in": "r²SCAN", "starting_structure": "a calculated one from the Open Quantum Materials Database"}, "ground_state": {"method": "r²SCAN", "program": "dft", "energy_above_hull_meV_per_atom": 62, "magnetic_order": "ferromagnetic", "kind_of_order_is_decided_in_this_method": false}, "notes_on_the_results": {"notes": ["In this calculation it is a metal. The moment on V (0.18 μB) counts as induced, and not as a spin. Induced moments are by Hirshfeld's partitioning.", "All of one atom's couplings add up to: Co −5.07 meV. The model fades them out between 12 and 24 Å, and each sum is of the faded ones, though the chief couplings are given whole. Couplings that aren't listed change these sums markedly.", "Cooled in UppASD, the model ends in a spiral with a period of about 18 Å, 6.4 meV per spin below this order. In that state the Co–Co pairs at 10.46 Å that are parallel in this order have a mean cosine of −0.16, and the Co–Co pairs at 14.03 Å that are parallel in this order have a mean cosine of −0.15.", "In a classical Monte Carlo (UppASD) the cooled state orders at 18 K, against 29 K in mean field. Since that state isn't the collinear order that was calculated, neither of its temperatures is given as a value. Couplings from small turns may not hold so far from the calculated order, so they suggest only that turning some spins would lower it. The order's stiffness depends on distant couplings, which fade out of the model between 12 and 24 Å, so the Monte Carlo's figure is rough.", "The response is on a k-mesh of 864 points, with a smearing of 0.1 eV.", "A metal's distant couplings converge slowly. In our test on 142 metals of up to 16 atoms, by the force theorem, a k-mesh 1.5 times as fine, with the couplings faded out by 36 Å, changed the mean-field temperature by a median 1%. It changed those stiffnesses and magnon speeds that we would give as values by a median 3%, and one in ten by over 14%, and it reversed the order's stability against small turns in 9 of the metals.", "The remaining notes are on the crystal's structure and ground state.", "The magnetic order is undecided, since the lowest states are too close to rank with confidence."]}, "run_times": {"this_property": ["r²SCAN single point (8 atoms, 128 k-points, spin-polarised, light settings): 7 s on 4 vCPUs (AMD EPYC).", "r²SCAN single point with exchange couplings (8 atoms, 864 k-points, spin-polarised): 14 min on 8 vCPUs (Intel Xeon).", "UppASD, classical Heisenberg Monte Carlo temperature scan with the model's ground state (1 spin and 293 couplings per cell, supercells of some thousands of spins): 4.4 min on 2 vCPUs (AMD EPYC).", "Together these used 2.1 vCPU-hours."]}}